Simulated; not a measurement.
{"formula": "Hf2V3Ru", "space_group": "P6_3/mmc", "property": "orbital make-up of the electronic states", "method": {"name": "r²SCAN, with Löwdin's projections of the states", "program": "our DFT code", "known_error": "In our tests on 61 crystals, our DFT code and VASP agreed within 0.05 eV on a centre and 1 point on a share nine times in ten, but another choice of orbitals often changes a share by 10 to 60% of itself, and typically moves a centre by 0.1 eV, or by 0.3 for an early metal's d and 0.7 for a metal's p."}, "notes": ["Our DFT code projects the states on free atoms' orbitals, made orthogonal by Löwdin's method, and our own script averages over energy, so counts and shares are approximate.", "A shell's centre is the mean energy of the middle 80% of its filled states, over all its element's atoms, and its marks are the means around their 10% and 90% points. Its count includes its share of the bonds, so a formally empty shell has one too.", "Energies are from the Fermi level, and states are counted down to −12 eV, or −17 for Hf 5d and V 3d. A shell may have gaps between its marks, so its centre is a mean and needn't be a level. Weight in a distant band can pull a mark far out, and the centre too.", "Densities of states are of both spins, and are converged to about 5%, except beside narrow peaks and in dips. Those at the Fermi level are averaged over about 0.1 eV, so beside a steep edge they take in its tail.", "The rest of the states lies in shells that aren't named, such as most elements' outer s, or in no orbital, as between the atoms. Most metals' empty p shells aren't projected on, so their neighbours' counts and shares take in part of that weight.", "These states are calculated without spin–orbit coupling, which would split Hf 5d."], "structure": {"cell": {"a": 5.224, "c": 8.179}, "sites": [["Hf", "4f", "1/3", "2/3", 0.0605], ["V", "6h", 0.8302, 0.6604, 0.25], ["Ru", "2a", 0, 0, 0]], "relaxed_in": "r²SCAN", "starting_structure": "a calculated one from the Materials Project"}, "values": {"filled_shells": {"Hf 5d": {"electrons_per_atom": 3.1, "centre_eV": -1.56, "lower_mark_eV": -3.7, "upper_mark_eV": -0.3}, "V 3d": {"electrons_per_atom": 3.9, "centre_eV": -1.36, "lower_mark_eV": -3.5, "upper_mark_eV": -0.3}, "Ru 4d": {"electrons_per_atom": 7.3, "centre_eV": -2.9, "lower_mark_eV": -4.0, "upper_mark_eV": -1.4}}, "states_at_the_fermi_level_per_eV_per_atom": 0.6, "mean_states_per_eV_per_atom_in_ranges_from_the_fermi_level": {"−1.5 to 0 eV": 1.52, "−0.3 to 0 eV": 1.18, "0 to 0.3 eV": 0.52, "0 to 1.5 eV": 0.92}, "shares_at_the_fermi_level_percent": {"V 3d": 64, "Hf 5d": 19, "Ru 4d": 4, "the rest": 13}, "states_at_the_fermi_level_per_eV_per_atom_of_its_element": {"Hf 5d": 0.34, "V 3d": 0.77, "Ru 4d": 0.14}}, "ground_state": {"method": "r²SCAN", "program": "our DFT code", "energy_above_hull_meV_per_atom": 9, "magnetic_order": "none"}, "notes_on_the_results": {"notes": ["Within 1.5 eV of the Fermi level the density of states, per eV and atom and averaged over about 0.1 eV, is highest (2.15) at −0.80 eV. It stays above half of that from −1.53 to −0.12 eV, which reaches beyond those 1.5 eV. Within 1.5 eV of the Fermi level it is lowest (0.52) at +0.20 eV.", "The remaining notes are on the crystal's structure and ground state.", "The crystal lies 9 meV per atom above another structure of this formula, one from Alexandria in space group R-3m."]}, "run_times": {"this_property": ["Our DFT code, r²SCAN single point with density of states (12 atoms, 320 k-points, 1,800-point k-mesh for the density of states): 31 s on 16 vCPUs (Intel Xeon)."]}}